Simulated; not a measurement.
{"formula": "C24H19NO5S", "space_group": "P1", "property": "band gap", "method": {"name": "HSE06, without phonons or spin–orbit coupling, but for the values that name the coupling", "program": "dft", "known_error": ""}, "notes": ["Coordinates of k are in the reciprocal axes of the conventional cell."], "values": {"band_gap_eV": 3.67, "gap_type": "indirect", "valence_top_at": "Γ", "conduction_bottom_at": "zone-boundary point k = (0.5, 0, 0.5)", "least_direct_gap_eV": 3.77, "least_direct_gap_at": "zone-boundary point k = (0, 0.5, 0.5)", "band_gap_with_spin_orbit_eV": 3.67}, "structure": {"cell": {"a": 5.606, "b": 8.32, "c": 10.769, "alpha": 82.67, "beta": 80.82, "gamma": 75.78}, "sites": [["C", "1a", 0, 0, 0], ["C", "1a", 0.0187, 0.5561, 0.0834], ["C", "1a", 0.0308, 0.9019, 0.7955], ["C", "1a", 0.25, 0.9215, 0.0073], ["C", "1a", 0.2777, 0.8218, 0.8024], ["C", "1a", 0.2939, 0.0551, 0.1934], ["C", "1a", 0.3248, 0.2534, 0.7833], ["C", "1a", 0.3738, 0.9363, 0.1124], ["C", "1a", 0.3857, 0.8291, 0.9083], ["C", "1a", 0.4232, 0.0663, 0.2979], ["C", "1a", 0.4209, 0.1991, 0.6663], ["C", "1a", 0.6196, 0.2698, 0.6091], ["C", "1a", 0.6629, 0.4721, 0.2746], ["C", "1a", 0.6724, 0.3771, 0.6835], ["C", "1a", 0.6759, 0.426, 0.1536], ["C", "1a", 0.7583, 0.9406, 0.4109], ["C", "1a", 0.8088, 0.6108, 0.4332], ["C", "1a", 0.8286, 0.5602, 0.301], ["C", "1a", 0.8468, 0.4838, 0.6548], ["C", "1a", 0.8531, 0.4687, 0.0574], ["C", "1a", 0.8924, 0.7661, 0.439], ["C", "1a", 0.8921, 0.9896, 0.8951], ["C", "1a", 0.9845, 0.4886, 0.52], ["C", "1a", 1.0077, 0.6005, 0.2047], ["H", "1a", 0.0535, 0.3662, 0.4849], ["H", "1a", 0.1364, 0.6702, 0.2234], ["H", "1a", 0.1539, 0.5928, 0.0086], ["H", "1a", 0.1271, 0.1528, 0.185], ["H", "1a", 0.1726, 0.2184, 0.8469], ["H", "1a", 0.3847, 0.7531, 0.7251], ["H", "1a", 0.3462, 0.1146, 0.6236], ["H", "1a", 0.548, 0.8461, 0.1231], ["H", "1a", 0.5778, 0.7649, 0.9138], ["H", "1a", 0.5201, 0.442, 0.3482], ["H", "1a", 0.5428, 0.3603, 0.134], ["H", "1a", 0.6162, 0.9807, 0.4899], ["H", "1a", 0.6161, 0.6241, 0.477], ["H", "1a", 0.7172, 0.2465, 0.5158], ["H", "1a", 0.6986, 0.0491, 0.8906], ["H", "1a", 0.8877, 1.0229, 0.3943], ["H", "1a", 0.8588, 0.4386, 0.9617], ["H", "1a", 0.8894, 0.0668, 0.0776], ["H", "1a", 0.9456, 0.8933, 0.714], ["O", "1a", 0.1937, 0.5587, 0.5154], ["O", "1a", 0.2404, 0.8247, 0.4986], ["O", "1a", 0.3492, 0.1698, 0.3741], ["O", "1a", 0.6388, 0.9495, 0.3017], ["O", "1a", 0.8714, 0.5761, 0.7291], ["N", "1a", 0.1045, 0.7359, 0.4819], ["S", "1a", 0.4727, 0.3904, 0.8236]], "relaxed_in": "r²SCAN+rVV10", "starting_structure": "a measured one from the Crystallography Open Database"}, "ground_state": {"method": "r²SCAN+rVV10", "program": "dft", "energy_above_hull_meV_per_atom": 296, "band_gap_eV": 2.72, "magnetic_order": "none"}, "notes_on_the_results": {"notes": ["Spin–orbit coupling doesn't change the gap in r²SCAN on this structure, and so is taken not to change HSE06's.", "The remaining notes are on the crystal's structure and ground state.", "Its volume ends 7% smaller than in the measured structure from which it began. The calculation leaves out thermal and zero-point expansion."]}, "run_times": {"this_property": ["HSE06 single point with band energies (50 atoms, 24 k-points, bands at 5 k-points): 1.8 min on 32 vCPUs (Intel Xeon).", "r²SCAN single point, 2 runs (50 atoms): 10 s (24 k-points) and 33 s (96 k-points) on 16 vCPUs.", "r²SCAN single point with band energies, 2 runs (50 atoms, 24 k-points): 19 s (bands at 45 k-points) and 34 s (bands at 81 k-points) on 16 vCPUs (AMD EPYC).", "r²SCAN+SOC single point with band energies (50 atoms, 24 k-points, with a search for the band edges over many further k-points): 2.0 min on 16 vCPUs (AMD EPYC).", "Together these used 1.9 vCPU-hours.", "Of these, the runs added for a study of the band edges with spin–orbit coupling (methods run: r²SCAN, r²SCAN+SOC) used 57 vCPU-minutes.", "A calculation may also rest on runs that weren't added for it."]}}